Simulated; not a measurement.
{"formula": "BaGeO2S", "space_group": "Cmcm", "property": "orbital make-up of the electronic states", "method": {"name": "r²SCAN, with Löwdin's projections of the states", "program": "our DFT code", "known_error": "In our tests on 61 crystals, our DFT code and VASP agreed within 0.05 eV on a centre and 1 point on a share nine times in ten, but another choice of orbitals often changes a share by 10 to 60% of itself, and typically moves a centre by 0.1 eV, or by 0.3 for an early metal's d and 0.7 for a metal's p."}, "notes": ["Our DFT code projects the states on free atoms' orbitals, made orthogonal by Löwdin's method, and our own script averages over energy, so counts and shares are approximate.", "A shell's centre is the mean energy of the middle 80% of its filled states, over all its element's atoms, and its marks are the means around their 10% and 90% points. Its count includes its share of the bonds, so a formally empty shell has one too.", "What a shell has below the lowest energy that is counted, as in the 2s bands of N, O and F, is left out, so its count can be short.", "Energies are from the valence-band top, and states are counted down to −12 eV, or −17 for Ba 5p and Ge 4s. A shell may have gaps between its marks, so its centre is a mean and needn't be a level. Weight in a distant band can pull a mark far out, and the centre too.", "The shares of the highest filled and the lowest empty state are means over any states that are degenerate with them. Those within 0.3 eV can differ, since a flatter band nearby can outweigh that state.", "The empty d shell of Ba is projected on for the shares, and not for the counts.", "The d shell of Ba is wide enough to take in part of the neighbours' states, so its weight in the filled states can be too high.", "These states are calculated without spin–orbit coupling, which would split Ba 5p.", "The remaining notes are on the crystal's structure and ground state.", "The gap in r²SCAN is typically 20 to 30% too narrow, by our tests."], "caution": "Some of these results are doubtful; see the notes after them.", "values": {"filled_shells": {"Ba 5p": {"electrons_per_atom": 5.9, "centre_eV": -11.39, "lower_mark_eV": -12.1, "upper_mark_eV": -10.4}, "Ge 4s": {"electrons_per_atom": 0.7, "centre_eV": -7.91, "lower_mark_eV": -11.8, "upper_mark_eV": -6.0}, "Ge 4p": {"electrons_per_atom": 1.1, "centre_eV": -4.3, "lower_mark_eV": -7.8, "upper_mark_eV": -2.4}, "O 2p": {"electrons_per_atom": 5.1, "centre_eV": -2.94, "lower_mark_eV": -6.2, "upper_mark_eV": -1.2}, "S 3p": {"electrons_per_atom": 5.1, "centre_eV": -1.11, "lower_mark_eV": -3.6, "upper_mark_eV": -0.3}}, "shares_within_0.3_eV_of_the_valence_band_top_percent": {"S 3p": 81, "O 2p": 11, "Ba 5d": 5, "Ge 4p": 1, "the rest": 3}, "shares_within_0.3_eV_of_the_conduction_band_bottom_percent": {"Ge 4s": 23, "Ba 5d": 14, "O 2p": 10, "S 3p": 3, "Ge 4p": 2, "the rest": 48}, "shares_of_the_highest_filled_state_percent": {"S 3p": 78, "O 2p": 15, "Ba 5d": 5, "the rest": 2}, "shares_of_the_lowest_empty_state_percent": {"Ge 4s": 21, "Ba 5d": 9, "O 2p": 8, "Ge 4p": 2, "S 3p": 2, "the rest": 58}}, "structure": {"cell": {"a": 6.203, "b": 12.258, "c": 5.311}, "sites": [["Ba", "4c", 0, 0.1393, 0.25], ["Ge", "4c", 0, 0.5364, 0.25], ["O", "8e", 0.3003, 0, 0], ["S", "4c", 0, 0.7179, 0.25]], "relaxed_in": "r²SCAN", "starting_structure": "a calculated one from the Alexandria database"}, "ground_state": {"method": "r²SCAN", "program": "our DFT code", "energy_above_hull_meV_per_atom": 74, "magnetic_order": "none"}, "notes_on_the_results": {"notes": ["The highest energy at which Ba 5p holds most of the states is −10.47 eV, and the next band begins 2.00 eV above that.", "The rest of the states lies in shells that aren't named, such as most elements' outer s, or in no orbital, as between the atoms. At the conduction-band bottom it is so large that the named shells are a poor description. Most metals' empty p shells aren't projected on, so their neighbours' counts and shares take in part of that weight."]}, "run_times": {"this_property": ["Our DFT code, r²SCAN single point with density of states, 2 runs (10 atoms, 5×5×5 k-mesh, 1,100-point k-mesh for the density of states): 14 to 17 s each on 16 vCPUs (AMD EPYC).", "Of these, the runs added for the analysis of the shells (methods run: r²SCAN) used 4.5 vCPU-minutes.", "Of these, the runs added for the analysis of the band edges (methods run: r²SCAN) used 3.7 vCPU-minutes.", "A calculation may also rest on runs that weren't added for it."]}}